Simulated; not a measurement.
{"material": "amorphous Nb₆₈Al₃₂ oxide", "family": "optical oxide films and glasses", "design": {"base": "Nb", "second": "Al", "second_percent": 32, "third": null, "third_percent": 0, "fourth": null, "fourth_percent": 0}, "nominal_atomic_percent": {"Al": 10.06, "Nb": 21.38, "O": 68.55}, "method": "One cell of this glass, which learned potentials quenched from the melt and DFT then relaxed. One cell's values scatter about the glass's. Springs kept the hot anions from pairing. So fast a quench leaves more disorder than a real glass has, and the composition may really crystallise or unmix. VASP then calculated the cells in r²SCAN+rVV10 at one k-point, without spin. A cell counts as relaxed if no force is over 0.15 eV/Å. A learned potential proposes how the ions follow a strain or a field, and directions in which it slides are pinned. That can leave one cell's modulus a fifth too high. The moduli are Voigt's averages, an upper bound. Neighbours are counted within 1.32 times the cation's usual distance to its three nearest anions, and their means are over the cations. The mean bond length averages each kind of bond's median. The formation energy is from the elements' crystals and molecules, whose runs had their own cutoff and k-meshes, with no correction. The electrons' responses are plain r²SCAN's. The spectrum is of independent electrons on a finer mesh, with the empty bands raised by HSE06's shift. Tauc's line is fitted where α is 30,000 to 200,000 per cm, and no gap is given where it ends well below the cells' lowest transitions. The index is at 633 nm, from ε∞ in a finite field, with that spectrum's dispersion.", "check_against_measurements": {"summary": "Against measurements on dense films and bulk glasses of oxides and oxynitrides, this method's mean error, and its root-mean-square error in a change, were: density 1% low and 5% (45 cases); Young's modulus 18% low and 21% (29 cases); index 1% high and 3% (34 cases); dielectric constant κ 3% low and 37% (76 cases); Tauc gap 13% low and 23% (31 cases, and 1 with no value). Over amorphous materials of all sorts, they were 1% high and 2% for 50 bond lengths, and 1% high and 13% for 53 coordination numbers. No formation energy or thermal conductivity was compared.", "properties": {"density": {"bar": "met", "least_change_taken_as_resolved": "12%"}, "Young's modulus": {"bar": "missed, with an error in a change of 21% (23% among films), against a bar of 11% and 64% for predicting no change", "least_change_taken_as_resolved": "26%"}, "refractive index": {"bar": "missed, with an error in a change of 4.1% among films, against a bar of 3.5% and 19% for predicting no change", "least_change_taken_as_resolved": "7%"}, "dielectric constant κ": {"bar": "missed, with an error in a change of 37% (45% among films), against a bar of 15% and 90% for predicting no change", "least_change_taken_as_resolved": "57%"}, "Tauc gap": {"bar": "missed, with an error in a change of 23%, against a bar of 9% and 39% for predicting no change", "least_change_taken_as_resolved": "26%"}, "mean bond length": {"bar": "missed, with an error in a change of 2.7% among films, against a bar of 2% and 22% for predicting no change", "least_change_taken_as_resolved": "4%"}, "mean coordination number": {"bar": "missed, with an error in a change of 13% (15% among films), against a bar of 10% and 69% for predicting no change", "least_change_taken_as_resolved": "17%"}}}, "atoms_in_the_cell": {"Al": 10, "Nb": 22, "O": 70}, "density_g_per_cm3": 3.754, "youngs_modulus_gpa": 69.625, "mean_coordination": 5.156, "mean_bond_length_angstrom": 1.92, "formation_energy_ev_per_atom": -2.919, "bulk_modulus_gpa": 55.523, "shear_modulus_gpa": 26.965, "failures": [], "structure_from_the_learned_potential": {"cubic_cell_side_angstrom": 11.475, "positions_angstrom": {"Al": [[1.25, 1.474, 11.276], [1.207, 10.522, 8.858], [3.501, 8.316, 9.003], [8.46, 8.281, 6.591], [10.565, 0.246, 1.213], [3.828, 9.339, 4.161], [10.032, 5.518, 0.453], [2.034, 10.228, 1.495], [6.407, 9.089, 2.575], [8.734, 1.758, 3.339]], "Nb": [[0.044, 2.983, 2.305], [6.771, 7.685, 9.574], [1.227, 10.966, 5.489], [8.934, 2.26, 11.21], [7.214, 10.89, 11.231], [4.75, 3.527, 4.451], [5.9, 6.639, 4.804], [6.204, 2.631, 1.493], [2.801, 2.671, 8.845], [1.285, 7.566, 2.852], [8.765, 4.465, 8.992], [2.815, 6.584, 6.059], [7.075, 6.235, 1.579], [8.558, 4.754, 5.057], [3.699, 11.251, 10.314], [10.827, 5.697, 6.967], [0.833, 7.946, 10.854], [3.481, 1.56, 2.051], [5.519, 4.719, 7.674], [9.895, 9.242, 3.582], [7.184, 10.406, 4.977], [1.481, 3.107, 5.583]], "O": [[5.567, 11.164, 10.324], [4.671, 5.973, 6.308], [7.541, 5.763, 3.713], [10.14, 10.267, 2.133], [8.139, 6.087, 9.535], [6.536, 10.993, 6.442], [1.698, 7.262, 4.679], [3.113, 7.791, 7.399], [6.994, 8.088, 5.499], [6.536, 10.131, 1.234], [6.601, 7.203, 0.074], [5.203, 3.272, 6.196], [10.785, 7.692, 3.117], [2.94, 10.018, 8.93], [0.116, 3.807, 6.463], [4.451, 3.256, 1.389], [6.965, 3.865, 8.46], [5.509, 9.942, 3.848], [4.069, 1.425, 9.183], [0.074, 9.955, 4.444], [3.119, 1.138, 0.14], [7.616, 8.361, 8.086], [7.739, 9.414, 10.382], [5.261, 0.947, 1.914], [10.412, 1.383, 2.727], [6.652, 4.536, 1.08], [3.321, 2.397, 3.863], [10.598, 5.112, 8.746], [9.032, 4.516, 6.99], [11.086, 6.602, 11.057], [10.174, 5.584, 4.992], [8.035, 9.036, 3.219], [0.657, 3.638, 3.86], [1.607, 2.465, 1.468], [5.125, 8.532, 9.551], [10.838, 1.917, 0.239], [0.287, 9.267, 9.697], [7.962, 0.343, 4.008], [8.906, 3.054, 4.48], [9.0, 9.631, 5.517], [3.2, 10.05, 0.164], [1.722, 6.162, 1.975], [0.677, 10.732, 7.23], [1.605, 2.952, 10.2], [6.886, 5.383, 6.038], [1.161, 6.163, 7.02], [8.983, 2.412, 9.401], [2.187, 2.172, 7.146], [1.57, 0.474, 9.762], [8.871, 6.458, 1.341], [2.946, 10.334, 5.297], [10.814, 4.498, 1.62], [5.937, 7.427, 2.733], [9.868, 7.303, 6.898], [4.226, 7.751, 4.833], [3.857, 4.217, 8.495], [2.437, 7.448, 10.132], [9.029, 0.221, 0.161], [2.725, 8.979, 2.795], [9.183, 4.225, 11.051], [2.75, 4.529, 5.501], [2.656, 0.006, 2.621], [0.965, 8.74, 1.106], [1.007, 1.243, 4.985], [6.99, 1.746, 11.313], [6.227, 2.817, 3.493], [8.272, 2.494, 1.805], [5.737, 6.229, 8.714], [4.885, 5.238, 3.789], [0.765, 11.39, 0.8]]}}, "structure_relaxed_by_dft": {"cubic_cell_side_angstrom": 11.495, "positions_angstrom": {"Al": [[1.245, 1.509, 11.288], [1.179, 10.443, 8.988], [3.47, 8.252, 9.035], [8.428, 8.295, 6.608], [10.579, 0.279, 1.244], [3.814, 9.402, 4.192], [9.983, 5.518, 0.456], [2.053, 10.353, 1.582], [6.422, 9.109, 2.592], [8.688, 1.778, 3.383]], "Nb": [[0.003, 3.003, 2.3], [6.765, 7.66, 9.569], [1.187, 10.958, 5.601], [8.967, 2.24, 11.144], [7.237, 10.887, 11.244], [4.831, 3.432, 4.274], [5.928, 6.661, 4.825], [6.297, 2.59, 1.517], [2.83, 2.658, 8.845], [1.241, 7.647, 2.749], [8.846, 4.475, 8.953], [2.868, 6.588, 5.987], [6.982, 6.186, 1.568], [8.603, 4.789, 5.052], [3.703, 11.24, 10.349], [10.858, 5.732, 6.916], [0.887, 7.828, 11.066], [3.404, 1.665, 2.0], [5.58, 4.694, 7.621], [9.889, 9.292, 3.62], [7.177, 10.43, 5.013], [1.55, 3.095, 5.567]], "O": [[5.58, 11.121, 10.349], [4.732, 6.025, 6.317], [7.504, 5.737, 3.703], [10.145, 10.35, 2.197], [8.18, 6.084, 9.498], [6.546, 11.065, 6.466], [1.813, 7.032, 4.423], [3.117, 7.738, 7.415], [6.965, 8.161, 5.501], [6.587, 10.182, 1.27], [6.564, 7.153, 0.065], [5.306, 3.364, 6.052], [10.8, 7.758, 3.091], [2.928, 9.97, 9.024], [0.19, 3.87, 6.428], [4.495, 3.317, 2.046], [7.036, 3.867, 8.416], [5.503, 9.973, 3.855], [4.061, 1.379, 9.216], [0.064, 9.942, 4.523], [3.098, 1.227, 0.12], [7.573, 8.406, 8.095], [7.741, 9.38, 10.447], [5.212, 1.02, 1.563], [10.387, 1.433, 2.733], [6.52, 4.466, 1.003], [3.247, 2.393, 4.04], [10.658, 5.137, 8.716], [9.089, 4.492, 6.954], [10.997, 6.615, 11.074], [10.197, 5.648, 4.932], [8.048, 9.029, 3.229], [0.694, 3.612, 3.841], [1.631, 2.562, 1.463], [5.108, 8.482, 9.568], [10.879, 1.943, 0.251], [0.368, 9.178, 9.9], [8.016, 0.303, 4.019], [9.003, 3.111, 4.437], [8.995, 9.641, 5.551], [3.248, 10.159, 0.274], [1.557, 6.492, 1.452], [0.666, 10.68, 7.35], [1.601, 2.956, 10.171], [6.986, 5.512, 6.083], [1.107, 6.32, 6.851], [9.096, 2.396, 9.35], [2.226, 2.17, 7.152], [1.552, 0.403, 9.856], [8.775, 6.378, 1.361], [2.908, 10.327, 5.37], [10.786, 4.521, 1.637], [5.927, 7.446, 2.731], [9.804, 7.285, 6.902], [4.225, 7.792, 4.833], [3.949, 4.15, 8.474], [2.462, 7.394, 10.209], [9.076, 0.223, 0.133], [2.667, 9.071, 2.851], [9.177, 4.209, 11.043], [2.739, 4.596, 5.611], [2.816, 0.074, 2.722], [0.913, 8.954, 1.153], [0.933, 1.206, 5.092], [7.056, 1.783, 11.255], [6.434, 2.624, 3.513], [8.261, 2.442, 1.787], [5.791, 6.198, 8.696], [4.911, 5.227, 3.858], [0.804, 0.036, 0.937]]}}, "run_times": ["melt and quench on the learned potential PET-MAD-S 1.6 (with VASP's single points, to correct its pressure), 6 runs (101 to 102 atoms): 6,811 to 16,386 s each on 4 vCPUs (AMD EPYC).", "r²SCAN+rVV10 relaxation in VASP, 6 runs (101 to 102 atoms): 446 to 1,905 s each on 16 vCPUs (AMD EPYC, Intel Xeon).", "r²SCAN response to a field in VASP, 4 runs (101 to 102 atoms): 2,357 to 4,189 s each on 16 vCPUs (AMD EPYC).", "r²SCAN+rVV10 force constants in VASP, 4 runs (101 to 102 atoms): 548 to 1,974 s each on 16 vCPUs (AMD EPYC).", "r²SCAN+rVV10 elastic constants in VASP, 6 runs (101 to 102 atoms): 969 to 2,019 s each on 16 vCPUs (AMD EPYC, Intel Xeon).", "HSE06 levels in VASP, 4 runs (101 to 102 atoms): 209 to 569 s each on 16 vCPUs (AMD EPYC).", "r²SCAN optical spectrum in VASP, 4 runs (101 to 102 atoms): 698 to 1,546 s each on 16 vCPUs (AMD EPYC, Intel Xeon)."]}